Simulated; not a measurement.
{"formula": "BaRe2O8", "space_group": "P-3m1", "property": "band gap", "method": {"name": "HSE06, without phonons or spin–orbit coupling, but for the values that name the coupling", "program": "dft"}, "notes": ["The change that spin–orbit coupling makes to the gap is from HSE06 made self-consistent with it."], "caution": "The crystal's structure or ground state is in some doubt; see the notes after the results.", "values": {"band_gap_eV": 5.48, "gap_type": "direct", "valence_top_at": "A", "conduction_bottom_at": "A", "least_direct_gap_eV": 5.48, "band_gap_with_spin_orbit_eV": 5.45, "gap_type_with_spin_orbit": "indirect, but nearly direct", "least_direct_gap_with_spin_orbit_eV": 5.46}, "structure": {"cell": {"a": 6.796, "c": 4.848}, "sites": [["Ba", "1a", 0, 0, 0], ["Re", "2d", "1/3", "2/3", 0.3945], ["O", "2d", "1/3", "2/3", 0.7479], ["O", "6i", 0.1934, 0.8066, 0.2842]], "relaxed_in": "r²SCAN+rVV10", "starting_structure": "a calculated one, made by putting other elements into a structure from the Materials Project or the Crystallography Open Database and relaxing it with the learned potential PET-OMat"}, "ground_state": {"method": "r²SCAN+rVV10", "program": "dft", "energy_above_hull_meV_per_atom": 54, "band_gap_eV": 4.39, "band_gap_with_spin_orbit_eV": 4.36, "magnetic_order": "none"}, "notes_on_the_results": {"notes": ["The valence bands are as high at H, to within 0.01 eV.", "The remaining notes are on the crystal's structure and ground state.", "The crystal's relaxation moved far from the starting structure.", "The crystal lies 54 meV per atom above another structure of this formula, one built by analogy with a form of PbRe₂O₈, in space group P31m."], "on_the_method": {"known_error": "In our tests on 35 oxides of early transition metals to which it gave over 4 eV, HSE06's gap was always wider than the measured one, mostly an edge of absorption, by 1.0 eV on average."}}, "run_times": {"this_property": ["HSE06 single point with band energies (11 atoms, 36 k-points, bands at 3 k-points): 13 s on 16 vCPUs (AMD EPYC).", "HSE06 single point (11 atoms, 36 k-points): 8 s on 16 vCPUs (AMD EPYC).", "HSE06+SOC single point (11 atoms, 36 k-points): 38 s on 16 vCPUs (AMD EPYC).", "Together these used 16 vCPU-minutes."]}}